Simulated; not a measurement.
{"formula": "Lu2Sn2O7", "space_group": "Fd-3m", "property": "core-level binding energy in X-ray photoemission", "of": {"line": "O 1s"}, "method": {"name": "HSE06 without the valence electrons' spin–orbit coupling, with a core electron taken out of one atom in a supercell of 88 atoms, and the valence electrons relaxed (ΔSCF)", "program": "dft", "known_error": "In our tests without moments, this calculation in HSE06 missed 25 measured lines of B to Ti by 0.45 eV on average, mostly on the low side."}, "notes": ["The hole leaves the supercell charged. The DFT code adds 0.49 eV for its periodic images, with the electrons' permittivity of 4.1 that it gives in r²SCAN.", "Counted from the valence band's top, an energy tells as much of that top as of the atom's charge, and a spectrum that is counted from the Fermi level would lie higher.", "The sites of O are numbered as the structure lists them, and a value without a site is the mean over its atoms.", "The energies are the calculation's own, with no measured line to set their scale. In the supercell, the DFT code's search for a lower state of the electrons was off. Satellites, vibrations and surfaces are left out.", "The remaining notes are on the crystal's structure and ground state.", "The gap in r²SCAN is typically 20 to 30% too narrow, by our tests."], "values": {"binding_energy_from_the_valence_band_top_eV": 526.75, "binding_energy_from_the_valence_band_top_by_site_eV": {"O1": 526.67, "O2": 526.76}, "counted_from": "the valence band's top"}, "structure": {"origin_choice": 2, "cell": {"a": 10.3}, "sites": [["Lu", "16c", 0, 0, 0], ["Sn", "16d", 0.5, 0.5, 0.5], ["O", "8a", 0.125, 0.125, 0.125], ["O", "48f", 0.4098, 0.125, 0.125]], "relaxed_in": "r²SCAN", "starting_structure": "a calculated one from the Materials Project"}, "ground_state": {"method": "r²SCAN", "program": "dft", "energy_above_hull_meV_per_atom": 0, "magnetic_order": "none"}, "notes_on_the_results": {"notes": ["The same calculation in plain r²SCAN gives a mean of 528.15 eV. Part of that difference is the core's own, and alike in all of the element's crystals."]}, "run_times": {"this_property": ["HSE06 single point (22 atoms, 16 k-points): 16 s on 16 vCPUs (AMD EPYC).", "r²SCAN DFPT permittivity and Born charges with their ground state (22 atoms, 4×4×4 k-mesh, 4×4×4 k-mesh for the density and further k-points of its own for the field's response): 16 s on 16 vCPUs (AMD EPYC).", "pydefect, image-charge correction: 2 s on 4 vCPUs (AMD EPYC).", "HSE06 ΔSCF core-level binding energy from a ground state and a spin-polarised core-hole run, 2 runs (88 atoms, 4 k-points): 11 to 19 min each on 32 vCPUs (AMD EPYC).", "r²SCAN single point (22 atoms, 16 k-points): 4 s on 4 vCPUs (AMD EPYC).", "r²SCAN ΔSCF core-level binding energy from a ground state and a spin-polarised core-hole run, 2 runs (88 atoms, 4 k-points): 52 to 83 s each on 16 vCPUs (AMD EPYC).", "Together these used 16 vCPU-hours."]}}